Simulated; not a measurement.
{"formula": "Sm3WO6(BO3)", "space_group": "P6_3", "property": "piezoelectric response", "method": {"name": "r²SCAN, from the Berry phases and stresses of strained cells, the Born charges and the vibrations at Γ, at 0 K", "program": "our DFT code", "known_error": "In our tests of r²SCAN on three crystals like wurtzite, d₃₃ was 2 to 20% from the measured one, and a soft crystal's coefficients, or those whose electrons' and atoms' parts largely cancel, can be much further off; none of those tests used our PAW files with 4f in the core."}, "notes": ["The coefficients are the independent ones of one domain, in Voigt's notation, with x along a and y in the plane of a and b. e is for a held strain, and d for a free crystal. Both change sign in the inverted crystal.", "The values leave out spin–orbit coupling.", "The remaining notes are on the crystal's structure and ground state.", "Sm is calculated as trivalent, with its 4f electrons held in the core, so their moment and levels are left out. Its PAW file is pslibrary's, regenerated with an added f projector that was set by agreement with VASP.", "Sm's empty 4f level may really lie below the conduction band, and narrow the gap.", "The gap in r²SCAN is usually too narrow, unless a real 4f level lies inside it.", "The ground state's values with spin–orbit coupling are our DFT code's without it, plus the changes that VASP finds in r²SCAN, since our DFT code can't add it with our PAW files that hold 4f electrons in the core."], "caution": "Some of these results are doubtful; see the notes after them.", "structure": {"cell": {"a": 8.602, "c": 5.457}, "sites": [["Sm", "6c", 0.0838, 0.3584, 0], ["W", "2b", "1/3", "2/3", 0.4583], ["B", "2a", 0, 0, 0.3409], ["O", "6c", 0.048, 0.1778, 0.3496], ["O", "6c", 0.1366, 0.6204, 0.229], ["O", "6c", 0.1992, 0.73, 0.6631]], "relaxed_in": "r²SCAN", "starting_structure": "a calculated one from the Materials Project"}, "values": {"largest_longitudinal_e_C_per_m2": 0.7, "largest_longitudinal_d_pC_per_N": 4.2, "largest_shear_d_pC_per_N": 9.1, "size_of_hydrostatic_d_pC_per_N": 3.2, "largest_longitudinal_g_mV_m_per_N": 31.0, "largest_thickness_coupling_k2_percent": 1.7, "largest_shear_thickness_coupling_k2_percent": 3.8, "largest_clamped_film_e31f_C_per_m2": 0.51, "largest_harvesting_figure_GPa": 2.0, "e_C_per_m2": {"e14": -0.19, "e15": 0.54, "e31": 0.4, "e33": 0.52}, "d_pC_per_N": {"d14": -3.2, "d15": 9.1, "d31": 0.7, "d33": 1.7}, "elastic_constants_GPa": {"C11": 231, "C12": 99.6, "C13": 92.2, "C33": 230, "C44": 58.8}}, "ground_state": {"method": "r²SCAN", "program": "our DFT code", "energy_above_hull_meV_per_atom": 0, "magnetic_order_without_4f_moments": "none"}, "notes_on_the_results": {"notes": ["The longitudinal e is largest in size along any direction 44° from c, at +0.70 C/m². Of that, −0.03 comes from the electrons with the atoms held, and +0.73 from the atoms' shifts, to which the vibration at 162 cm⁻¹ (66% O and 27% Sm, by kinetic energy) gives +0.42.", "A plate's most nearly longitudinal thickness vibration has a coupling k² of up to 1.7%, with the plate's normal along any direction 45° from c. Along it, the static permittivity with the cell held is 15.0, and the stiffness against stretching is 220 GPa. A shear thickness vibration's k² is up to 3.8%, with the normal along any direction normal to c. Its motion is along (x, y, z) = (0.00, 0.00, 1.00) if the normal lies along x, with an e of 0.54 C/m² in size and a stiffness at zero field of 58.8 GPa. The static permittivity along that normal is 13.8.", "In a film that its substrate holds in the plane, the transverse coefficient e₃₁,f, which is the charge on its faces for a stretch in the plane, is up to 0.51 C/m² in size, with the film's normal along any direction 61° from c. With that normal, e₃₁,f is −0.51 C/m² for a stretch along (x, y, z) = (−0.47, 0.32, 0.83) if the normal lies between x and z, against −0.02 for one across that. Of the −0.51, +0.03 comes from the electrons with the atoms held, and −0.54 from the atoms' shifts. The harvesting figure e₃₁,f²/ε is up to 2.0 GPa, with the normal along any direction 61° from c, where the film's relative permittivity is 14.7.", "In size, the largest longitudinal d is 4.2 pC/N, along any direction 51° from c. The largest voltage coefficient g of a plate with electrodes on its faces, which is d over the free crystal's permittivity, both along its normal, is 31.0 mV m/N, along any direction 52° from c. The largest shear coefficient of any cut is 9.1 pC/N in size, with the field along any direction normal to c, and the shear in a plane that contains the field. The hydrostatic coefficient, which is the polarisation that an equal pressure on all sides gives, is 3.2 pC/N in size. For a field along the polar axis, in whichever sense gives the larger result, the least of the three principal strain coefficients is 0.7 pC/N. That is no further from zero than its error of 0.8 pC/N, so its sign isn't settled."]}, "run_times": {"this_property": ["Our DFT code, r²SCAN DFPT Γ-point phonons, permittivity and Born charges with their ground state (28 atoms, 45 k-points): 74 min on 4 vCPUs (Intel Xeon 6975P-C).", "Our DFT code, r²SCAN single point with Berry-phase polarisation, 3 runs (28 atoms, 45 k-points): 37 to 45 s each on 4 vCPUs (Intel Xeon), summing to 2.0 min.", "Our DFT code, r²SCAN single point with Berry-phase polarisation, 2 runs (28 atoms, 45 k-points): 14 to 23 s each on 16 vCPUs (Intel Xeon).", "Together these used 5.2 vCPU-hours."]}}